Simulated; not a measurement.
{"formula": "Sr2RuO4", "space_group": "I4/mmm", "property": "Bader charges", "method": {"name": "r²SCAN, with Bader's analysis of the density", "program": "our DFT code", "known_error": "In our tests on over 100 crystals, our DFT code's and VASP's mean charges of an element differed by 0.01 e in the median, and by about 0.3 e at most, in perchlorates, where our DFT code's match a calculation with all the electrons."}, "notes": ["Sites are numbered by element in the order of the structure's list, and are given only where an element's atoms differ by 0.05 e or more.", "A Bader charge is not an oxidation state: in a salt it's usually smaller, and in an alloy it also counts how the atoms share the space.", "Our own script averages the atoms' charges, and gives any maximum of the density on a bond between two like atoms of a non-metal or metalloid to those atoms.", "Electrons between the atoms, as in an electride, count as an atom's unless the density has a maximum there.", "The remaining notes are on the crystal's structure and ground state.", "Without a U, r²SCAN can turn an insulating oxide or halide with moments into a metal.", "r²SCAN can give a metal moments that are too large, or that the real one lacks, and can choose the wrong order."], "caution": "The crystal's structure or ground state is in some doubt; see the notes after the results.", "values": {"mean_charges_e": {"Sr": 1.6, "Ru": 1.82, "O": -1.25}, "charges_of_unlike_sites_e": {"O1": -1.17, "O2": -1.34}, "mean_basin_volumes_Å3": {"Sr": 16.3, "Ru": 10.2, "O": 13.3}}, "structure": {"cell": {"a": 3.89, "c": 12.691}, "sites": [["Sr", "4e", 0, 0, 0.3538], ["Ru", "2a", 0, 0, 0], ["O", "4c", 0, 0.5, 0], ["O", "4e", 0, 0, 0.1618]], "relaxed_in": "r²SCAN", "starting_structure": "a measured one from the Crystallography Open Database"}, "ground_state": {"method": "r²SCAN", "program": "our DFT code", "energy_above_hull_meV_per_atom": 0, "magnetic_order": "ferromagnetic", "kind_of_order_is_decided_in_this_method": false}, "notes_on_the_results": {"notes": ["The remaining notes are on the crystal's structure and ground state.", "The magnetic order is undecided, since the lowest states are too close to rank with confidence.", "The Ru ions lie on a symmetry axis and, by a rough count from the net moment, may have their d level partly filled, and no run started from a Jahn–Teller distortion that alternates from ion to ion. So r²SCAN could have missed a gap that needs such a distortion, or an order of the orbitals or charges.", "The ground state leaves out spin–orbit coupling, which is strong on Ru, and can change or remove the moments, and with them the order and any gap."]}, "run_times": {"this_property": ["Our DFT code, r²SCAN single point with Bader charges (7 atoms, 1,600 k-points, spin-polarised): 13 s on 16 vCPUs (AMD EPYC)."]}}